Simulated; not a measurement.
{"formula": "Rb2UCl4F2", "space_group": "C2/m", "property": "effective masses", "method": {"name": "r²SCAN+U without spin–orbit coupling or phonons, as the bare bands' conductivity masses, averaged over each edge's carriers at 300 K", "program": "The DFT code and BoltzTraP2 26.3.1"}, "notes": ["A carrier's mass is the harmonic mean over directions.", "The distance to the next band is the least at one k-point, among the states within 0.1 eV of the edge.", "A density-of-states mass is that of one band with both spins which would hold as many carriers.", "The moments are held in their order, which a real crystal may have lost at 300 K. Another order, even of nearly the same energy, can halve or double a heavy mass.", "Values are capped at 50 mₑ. A heavier mass is only rough, and the interpolation's noise can make it far too light.", "These masses can depend strongly on the U, and with the same U two codes differed by a quarter in one of our tests. Real carriers in such a crystal may hop as small polarons, which are left out.", "In reality an actinide's 5f bands are much changed by spin–orbit coupling and by correlation, which are left out, so the figures for any edge that is made of them are only a rough guide.", "Coordinates of k are in the reciprocal axes of the conventional cell.", "The remaining notes are on the crystal's structure and ground state.", "The ground state's moments on uranium are the spins alone, without the orbital moments that spin–orbit coupling brings. The real moments on uranium, and their order, may be quite different, or they may vanish.", "In our tests on UO₂, CeO₂ and CeF₃, the gap in r²SCAN+U was about 1 to 3 eV too narrow (against the measured gaps in Chen and Kaltsoyannis, J. Phys. Chem. C 126, 11426, 2022; Lukens et al., Chemical Science, 2023; and Itoh et al., Journal of Luminescence, 2009).", "With spin–orbit coupling a gap in r²SCAN+U is usually too narrow, so it needn't be nearer the real one than the gap without.", "r²SCAN+U can choose the wrong magnetic order, or give one to a crystal that really has none."], "caution": "Some of these results are doubtful; see the notes after them.", "structure": {"cell": {"a": 11.606, "b": 7.66, "c": 5.657, "beta": 99.76}, "sites": [["Rb", "4i", 0.3356, 0, 0.6809], ["U", "2a", 0, 0, 0], ["Cl", "8j", 0.1053, 0.2563, 0.7906], ["F", "4i", 0.1391, 0, 0.2868]], "relaxed_in": "r²SCAN+U (U = 1 eV on uranium)", "starting_structure": "a calculated one from the Alexandria database"}, "values": {"electron_mass_mₑ": "over 50", "electron_masses_by_direction_mₑ": {"along a": "over 50", "along b": "over 50", "normal to the ab plane": "over 50"}, "electron_density_of_states_mass_mₑ": 19, "effective_density_of_conduction_states_at_300_K_per_cm3": 2.1e+21, "conduction_bottom_at": "zone-boundary point k = (1, 0, 0)", "distance_to_the_next_conduction_band_of_its_spin_eV": 0.0, "distance_to_the_conduction_bottom_of_the_other_spin_eV": 0.66, "hole_mass_mₑ": 12, "hole_masses_by_direction_mₑ": {"along b": 5.7, "at 4° from c": 21, "at 4° from the normal to the bc plane": 31}, "hole_density_of_states_mass_mₑ": 5.7, "effective_density_of_valence_states_at_300_K_per_cm3": 3.5e+20, "valence_top_at": "zone-boundary point k = (0, 0, 0.5)", "distance_to_the_next_valence_band_of_its_spin_eV": 0.18, "distance_to_the_valence_top_of_the_other_spin_eV": 1.76}, "ground_state": {"method": "r²SCAN+U", "program": "dft", "energy_above_hull_meV_per_atom": 11, "magnetic_order": "ferromagnetic", "kind_of_order_is_decided_in_this_method": false}, "notes_on_the_results": {"notes": ["Electrons, whose edge lies at the zone-boundary point k = (1, 0, 0): 50 mₑ along a, 68 along b and 280 normal to the ab plane, with a harmonic mean of 79. Their density-of-states mass, that of one band with both spins which would hold as many carriers as all their valleys do, is 19.1 mₑ. At the edge's own wavevector, the next band of its spin lies 0.02 eV higher. Among the states within 0.1 eV of the edge, that vertical distance falls to zero. The other spin's edge lies about 0.66 eV higher.", "HSE06 puts the conduction bottom at zone-boundary point k = (0.5, 0.5, 0), so the electrons' masses may differ from these.", "The gap of these bands, 2.14 eV, is well under HSE06's, 3.56, so their edges may be other states than the real ones, or have other shapes.", "The remaining notes are on the crystal's structure and ground state.", "The magnetic order is undecided, since the lowest states are too close to rank with confidence.", "The gap depends on the order: in r²SCAN+U and on the same k-points, another state, with opposed spins and no net moment, has a gap that is 0.08 eV wider."], "on_the_method": {"known_error": "We have no test on magnets or on bands as narrow as its electrons' and holes', whose masses depend strongly on the functional and the U, and whose real carriers often hop as small polarons."}}, "run_times": {"this_property": ["r²SCAN+U single point with band energies, 4 runs (9 atoms, 180 k-points, spin-polarised): from 32 s (bands at 111 k-points) to 97 s (bands at 320 k-points) on 16 vCPUs, summing to 3.6 min.", "BoltzTraP2, band interpolation and Boltzmann transport (9 atoms, 5 bands, 138 irreducible k-points): 6 s on 4 vCPUs (Intel Xeon).", "Together these used 58 vCPU-minutes."]}}